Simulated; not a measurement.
{"formula": "LiErP4O12", "space_group": "C2/c", "property": "electronic permittivity and Born charges", "method": {"name": "HSE06 perturbation theory, with the ions held, on the structure from r²SCAN", "program": "our DFT code", "known_error": "In our tests of HSE06 on 19 crystals without moments, the electronic permittivity was typically 2% from the measured one, and at worst 35% too low, but no tested crystal had 4f in the core."}, "notes": ["The indices and the reflectance, at normal incidence, hold well below the gap and above the vibrations, and the polarisability is by Clausius and Mossotti's relation. A single permittivity is a mean over directions, and the single index and the reflectance follow from the mean electronic permittivity. The principal indices are listed lowest first, and the birefringence is their spread.", "Tensors have x along a and y in the plane of a and b, and a Born tensor is that of the atom at its site's listed position, with a row for each direction of the field. An element's sites are numbered in the structure's order.", "The structure's stability wasn't tested in HSE06.", "The remaining notes are on the crystal's structure and ground state.", "Er is calculated as trivalent, with its 4f electrons held in the core, so their moment and levels are left out. Its PAW file is pslibrary's, regenerated with an added f projector that was set by agreement with VASP.", "The gap in r²SCAN is usually too narrow, but the 4f levels that are left out, above all Pr's and Tb's, can really lie inside a wide gap, and make the real one narrower still."], "caution": "The crystal's structure or ground state is in some doubt; see the notes after the results.", "values": {"electronic_permittivity": 2.55, "refractive_index": 1.6, "principal_refractive_indices": [1.586, 1.596, 1.607], "birefringence": 0.021, "reflectance_below_the_gap": 0.053, "electronic_polarisability_Å3_per_formula_unit": 17.7, "electronic_permittivity_tensor": [[2.57, 0, 0.03], [0, 2.55, 0], [0.03, 0, 2.53]], "born_charges_e": [{"site": "Li", "mean": 1.11, "tensor": [[1.16, 0, -0.1], [0, 1.09, 0], [-0.12, 0, 1.07]]}, {"site": "Er", "mean": 4.03, "tensor": [[3.93, 0, -0.4], [0, 3.83, 0], [-0.21, 0, 4.32]]}, {"site": "P1", "mean": 3.62, "tensor": [[3.78, -0.26, 0.14], [0.37, 3.73, -0.13], [0.73, 0.28, 3.35]]}, {"site": "P2", "mean": 3.67, "tensor": [[3.68, 0.07, 0.69], [-0.17, 3.85, 0.25], [-0.05, 0.27, 3.47]]}, {"site": "O1", "mean": -1.57, "tensor": [[-1.12, -0.01, -0.13], [-0.04, -1.41, -0.26], [-0.13, -0.39, -2.17]]}, {"site": "O2", "mean": -1.63, "tensor": [[-2.16, 0.48, 0.18], [0.59, -1.69, -0.14], [0.25, -0.12, -1.05]]}, {"site": "O3", "mean": -1.6, "tensor": [[-1.98, 0.63, 0.31], [0.55, -1.7, -0.33], [0.16, -0.29, -1.13]]}, {"site": "O4", "mean": -1.57, "tensor": [[-1.12, -0.05, 0.02], [-0.05, -1.14, -0.1], [0.18, -0.12, -2.45]]}, {"site": "O5", "mean": -1.71, "tensor": [[-1.02, 0.13, 0.06], [0.24, -2.99, -0.4], [0.05, -0.28, -1.13]]}, {"site": "O6", "mean": -1.77, "tensor": [[-2.61, -0.37, -1.02], [-0.62, -1.11, -0.43], [-1.02, -0.34, -1.6]]}]}, "structure": {"cell": {"a": 16.163, "b": 7.006, "c": 9.51, "beta": 125.93}, "sites": [["Li", "4e", 0, 0.2075, 0.25], ["Er", "4e", 0, 0.7039, 0.25], ["P", "8f", 0.1368, 0.051, 0.6155], ["P", "8f", 0.1453, 0.352, 0.1933], ["O", "8f", 0.0645, 0.0023, 0.4265], ["O", "8f", 0.0687, 0.4198, 0.2215], ["O", "8f", 0.1122, 0.2156, 0.6838], ["O", "8f", 0.1274, 0.3831, 0.0229], ["O", "8f", 0.1554, 0.1274, 0.2341], ["O", "8f", 0.2454, 0.076, 0.6494]], "relaxed_in": "r²SCAN", "starting_structure": "a calculated one from the Materials Project"}, "ground_state": {"method": "r²SCAN", "program": "our DFT code", "energy_above_hull_meV_per_atom": 0, "magnetic_order_without_4f_moments": "none"}, "notes_on_the_results": {"notes": ["The remaining notes are on the crystal's structure and ground state.", "Learned potentials relaxed some other structures of this formula and put them higher, and DFT didn't calculate them, so one may still be lower."]}, "run_times": {"this_property": ["Our DFT code, HSE06 single point (36 atoms, 8 k-points): 2.0 min on 16 vCPUs (Intel Xeon).", "Our DFT code, HSE06 DFPT permittivity and Born charges with their ground state (36 atoms, 8 k-points): 10 min on 16 vCPUs (Intel Xeon).", "Together these used 3.3 vCPU-hours."]}}